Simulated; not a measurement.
{"material": "amorphous Sn₄₁Zn₃₄Ga₂₅ oxide", "family": "amorphous oxide semiconductors", "design": {"base": "Sn", "second": "Zn", "second_percent": 34, "third": "Ga", "third_percent": 25, "fourth": null, "fourth_percent": 0}, "nominal_atomic_percent": {"Ga": 9.86, "O": 60.55, "Sn": 16.17, "Zn": 13.41}, "method": "One cell of this glass, which learned potentials quenched from the melt and DFT then relaxed. One cell's values scatter about the glass's. Springs kept the hot anions from pairing. So fast a quench leaves more disorder than a real glass has, and the composition may really crystallise or unmix. VASP then calculated the cells in r²SCAN+rVV10 at one k-point, without spin. A learned potential proposes how the ions follow a strain or a field, and directions in which it slides are pinned. That can leave one cell's modulus a fifth too high. The moduli are Voigt's averages, an upper bound. Neighbours are counted within 1.32 times the cation's usual distance to its three nearest anions, and their means are over the cations. The mean bond length averages each kind of bond's median. The formation energy is from the elements' crystals and molecules, with no correction. The electrons' responses are plain r²SCAN's. The spectrum is of independent electrons on a finer mesh, with the empty bands raised by HSE06's shift. Tauc's line is fitted where α is 30,000 to 200,000 per cm, and no gap is given where it ends well below the cells' lowest transitions. The index is at 633 nm, from ε∞ in a finite field, with that spectrum's dispersion.", "check_against_measurements": {"summary": "Against measurements on dense films and bulk glasses of oxides and oxynitrides, this method's mean error, and its root-mean-square error in a change, were: density 1% low and 5% (45 cases); Young's modulus 18% low and 21% (29 cases); index 1% high and 3% (34 cases); dielectric constant κ 3% low and 37% (76 cases); Tauc gap 13% low and 23% (31 cases, and 1 with no value). Over amorphous materials of all sorts, they were 1% high and 2% for 50 bond lengths, and 1% high and 13% for 53 coordination numbers. No formation energy or thermal conductivity was compared.", "properties": {"density": {"bar": "met", "least_change_taken_as_resolved": "12%"}, "Young's modulus": {"bar": "missed, with an error in a change of 21% (23% among films), against a bar of 11% and 64% for predicting no change", "least_change_taken_as_resolved": "26%"}, "refractive index": {"bar": "missed, with an error in a change of 4.1% among films, against a bar of 3.5% and 19% for predicting no change", "least_change_taken_as_resolved": "7%"}, "dielectric constant κ": {"bar": "missed, with an error in a change of 37% (45% among films), against a bar of 15% and 90% for predicting no change", "least_change_taken_as_resolved": "57%"}, "mean bond length": {"bar": "missed, with an error in a change of 2.7% among films, against a bar of 2% and 22% for predicting no change", "least_change_taken_as_resolved": "4%"}, "mean coordination number": {"bar": "missed, with an error in a change of 13% (15% among films), against a bar of 10% and 69% for predicting no change", "least_change_taken_as_resolved": "17%"}}}, "atoms_in_the_cell": {"Ga": 10, "O": 61, "Sn": 16, "Zn": 14}, "density_g_per_cm3": 6.036, "youngs_modulus_gpa": 115.989, "mean_coordination": 5.0, "mean_bond_length_angstrom": 2.006, "formation_energy_ev_per_atom": -1.763, "bulk_modulus_gpa": 104.547, "shear_modulus_gpa": 44.099, "failures": [], "structure_from_the_learned_potential": {"cubic_cell_side_angstrom": 10.757, "positions_angstrom": {"Ga": [[10.104, 4.168, 7.592], [9.772, 1.567, 0.689], [5.774, 1.211, 5.233], [8.431, 2.661, 5.399], [0.494, 8.391, 3.126], [3.15, 0.275, 6.555], [10.563, 3.652, 3.123], [1.478, 5.905, 8.807], [2.256, 0.481, 3.082], [2.227, 8.664, 1.026]], "O": [[10.083, 10.07, 7.957], [7.605, 0.998, 5.72], [2.945, 6.878, 9.555], [1.692, 4.283, 3.016], [6.098, 3.075, 8.994], [8.734, 9.09, 0.082], [7.591, 3.822, 6.452], [1.348, 7.259, 1.897], [2.201, 5.845, 5.528], [1.373, 9.816, 2.301], [6.881, 5.103, 2.589], [8.748, 7.762, 8.649], [10.27, 10.61, 5.338], [7.086, 9.868, 3.765], [4.876, 10.426, 5.772], [0.199, 5.839, 10.093], [5.909, 2.059, 3.609], [1.583, 1.339, 7.41], [4.034, 7.848, 7.349], [4.731, 7.791, 4.551], [3.971, 10.555, 8.206], [2.419, 3.01, 5.659], [7.508, 6.559, 4.806], [0.866, 8.671, 10.298], [10.063, 2.761, 6.299], [3.134, 9.739, 10.466], [2.826, 4.461, 0.327], [8.948, 0.97, 9.691], [10.066, 5.458, 3.619], [9.034, 0.538, 2.005], [4.074, 10.559, 3.101], [2.062, 9.557, 6.995], [2.85, 1.554, 1.68], [8.708, 3.06, 3.633], [1.169, 4.325, 8.001], [4.139, 4.649, 8.264], [0.558, 1.951, 3.584], [4.132, 8.05, 1.495], [6.082, 10.221, 1.343], [5.451, 5.58, 10.525], [10.622, 3.278, 1.288], [8.969, 6.274, 0.952], [6.424, 6.001, 7.559], [4.893, 4.648, 5.395], [4.99, 2.135, 6.668], [9.192, 3.864, 9.089], [5.48, 2.781, 1.086], [5.715, 8.306, 9.283], [3.542, 2.206, 9.45], [9.357, 8.175, 5.723], [2.235, 0.364, 4.931], [4.116, 5.47, 2.958], [1.103, 8.071, 4.828], [8.232, 2.921, 0.709], [9.398, 8.367, 2.901], [6.805, 7.759, 2.212], [9.77, 5.712, 6.653], [6.633, 10.708, 8.531], [0.985, 7.471, 7.811], [7.218, 8.846, 6.683], [0.672, 1.268, 10.519]], "Sn": [[8.005, 9.643, 1.892], [0.252, 8.965, 6.481], [8.113, 6.862, 6.758], [2.379, 8.702, 8.787], [8.413, 6.469, 2.935], [4.87, 6.529, 8.819], [3.106, 4.447, 4.464], [7.107, 3.128, 2.331], [9.928, 7.484, 10.369], [4.549, 3.76, 10.324], [8.351, 9.916, 5.277], [8.368, 9.86, 8.992], [5.454, 9.358, 7.464], [5.763, 4.012, 7.091], [0.809, 1.674, 5.51], [5.228, 8.966, 3.055]], "Zn": [[5.432, 6.233, 1.59], [9.599, 4.538, 0.126], [5.171, 1.357, 8.566], [0.139, 0.914, 8.745], [3.089, 7.541, 5.521], [4.874, 1.187, 2.013], [2.632, 3.11, 7.705], [0.324, 6.069, 5.194], [5.06, 9.177, 0.08], [1.796, 3.114, 1.226], [7.848, 2.584, 9.522], [5.687, 6.052, 4.371], [2.493, 5.724, 1.808], [2.555, 0.9, 10.551]]}}, "structure_relaxed_by_dft": {"cubic_cell_side_angstrom": 10.728, "positions_angstrom": {"Ga": [[10.101, 4.148, 7.581], [9.74, 1.56, 0.689], [5.764, 1.198, 5.217], [8.408, 2.658, 5.384], [0.481, 8.377, 3.119], [3.152, 0.279, 6.53], [10.541, 3.64, 3.111], [1.518, 5.871, 8.823], [2.203, 0.528, 3.057], [2.224, 8.643, 1.031]], "O": [[10.055, 10.025, 7.931], [7.594, 0.99, 5.721], [2.965, 6.889, 9.561], [1.683, 4.258, 2.996], [6.077, 3.079, 8.968], [8.692, 9.06, 0.091], [7.563, 3.828, 6.426], [1.318, 7.233, 1.886], [2.205, 5.806, 5.515], [1.356, 9.799, 2.285], [6.857, 5.1, 2.589], [8.727, 7.728, 8.627], [10.25, 10.572, 5.328], [7.049, 9.862, 3.767], [4.868, 10.375, 5.744], [0.206, 5.816, 10.083], [5.892, 2.061, 3.596], [1.576, 1.319, 7.395], [4.043, 7.813, 7.333], [4.713, 7.759, 4.547], [3.964, 10.515, 8.193], [2.414, 2.974, 5.631], [7.484, 6.548, 4.796], [0.854, 8.659, 10.272], [10.053, 2.761, 6.263], [3.129, 9.724, 10.441], [2.792, 4.485, 0.276], [8.92, 0.954, 9.664], [10.037, 5.45, 3.61], [9.012, 0.533, 2.02], [4.043, 10.552, 3.096], [2.072, 9.517, 6.969], [2.843, 1.579, 1.65], [8.694, 3.05, 3.613], [1.192, 4.299, 7.991], [4.119, 4.66, 8.247], [0.578, 1.908, 3.548], [4.108, 8.042, 1.505], [6.065, 10.24, 1.324], [5.451, 5.574, 10.503], [10.58, 3.271, 1.278], [8.932, 6.257, 0.957], [6.415, 5.977, 7.551], [4.887, 4.611, 5.367], [4.96, 2.115, 6.658], [9.167, 3.834, 9.065], [5.448, 2.803, 1.088], [5.731, 8.296, 9.268], [3.535, 2.206, 9.418], [9.339, 8.138, 5.7], [2.226, 0.339, 4.912], [4.099, 5.444, 2.932], [1.114, 8.039, 4.814], [8.189, 2.898, 0.703], [9.352, 8.359, 2.906], [6.77, 7.762, 2.209], [9.757, 5.691, 6.64], [6.625, 10.688, 8.487], [1.004, 7.433, 7.799], [7.203, 8.809, 6.662], [0.673, 1.279, 10.491]], "Sn": [[7.964, 9.626, 1.893], [0.263, 8.918, 6.47], [8.098, 6.824, 6.74], [2.374, 8.692, 8.772], [8.386, 6.46, 2.938], [4.877, 6.525, 8.807], [3.099, 4.415, 4.44], [7.078, 3.13, 2.325], [9.901, 7.46, 10.349], [4.53, 3.765, 10.293], [8.335, 9.879, 5.266], [8.344, 9.818, 8.969], [5.443, 9.327, 7.44], [5.736, 4.0, 7.074], [0.802, 1.638, 5.491], [5.19, 8.96, 3.073]], "Zn": [[5.407, 6.25, 1.581], [9.564, 4.527, 0.124], [5.165, 1.341, 8.567], [0.128, 0.912, 8.718], [3.069, 7.52, 5.515], [4.85, 1.194, 1.995], [2.635, 3.074, 7.681], [0.334, 6.043, 5.181], [5.052, 9.177, 0.083], [1.774, 3.114, 1.16], [7.813, 2.563, 9.493], [5.67, 6.021, 4.341], [2.467, 5.71, 1.797], [2.553, 0.896, 10.51]]}}, "run_times": ["melt and quench on the learned potential PET-MAD-S 1.6, 6 runs (99 to 104 atoms): 9,112 to 15,511 s each on 4 vCPUs (AMD EPYC).", "r²SCAN+rVV10 relaxation in VASP, 6 runs (99 to 104 atoms): 704 to 1,272 s each on 16 vCPUs (AMD EPYC, Intel Xeon).", "r²SCAN response to a field in VASP, 4 runs (99 to 104 atoms): 1,585 to 2,720 s each on 16 vCPUs (AMD EPYC, Intel Xeon).", "r²SCAN+rVV10 force constants in VASP, 4 runs (99 to 104 atoms): 1,249 to 2,720 s each on 16 vCPUs (AMD EPYC, Intel Xeon).", "r²SCAN+rVV10 elastic constants in VASP, 6 runs (99 to 104 atoms): 2,151 to 3,221 s each on 16 vCPUs (AMD EPYC, Intel Xeon).", "HSE06 levels in VASP, 4 runs (99 to 104 atoms): 224 to 436 s each on 16 vCPUs (AMD EPYC, Intel Xeon).", "r²SCAN optical spectrum in VASP, 4 runs (99 to 104 atoms): 1,213 to 1,821 s each on 16 vCPUs (AMD EPYC, Intel Xeon)."]}